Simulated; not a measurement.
{"formula": "Cu2RhCl6", "space_group": "P-1", "property": "magnetic ground state among collinear orders", "method": {"name": "r²SCAN+rVV10", "program": "dft", "known_error": "On oxides and halides that come out as metals without a U in our tests, it told rightly whether a magnet has a net moment or is an antiferromagnet in 25 of 44, and gave moments to 32 of 38 that have no magnetic order. Its competing phases and elements may have used any of our builds. Put on one zero, their energies agreed within 0.13 meV per atom in nine of ten, but about one magnetic run in fifty ended in another state."}, "notes": ["The moments are spins alone, and a site's is that within a sphere whose radius is about 0.4 of its atom's shortest bond.", "A label such as Cl1 counts that element's sites, in the structure's order.", "r²SCAN binds monovalent Cu in halides too weakly against divalent Cu and the metal, by 0.3 to 0.5 eV for each Cu atom in our tests against measurement. So it makes the real CuCl, CuBr and CuI unstable, and halides with less Cu too stable.", "Without a U, r²SCAN+rVV10 can turn an insulating oxide or halide with moments into a metal.", "r²SCAN+rVV10 can give a metal moments that are too large, or that the real one lacks, and can choose the wrong order."], "caution": "Some of these results are doubtful; see the notes after them.", "structure": {"cell": {"a": 5.942, "b": 6.181, "c": 6.638, "alpha": 63.37, "beta": 64.69, "gamma": 62.76}, "sites": [["Cu", "2i", 0.2941, 0.2652, 0.211], ["Rh", "1a", 0, 0, 0], ["Cl", "2i", 0.0759, 0.7678, 0.7656], ["Cl", "2i", 0.2377, 0.6273, 0.2411], ["Cl", "2i", 0.3834, 0.104, 0.7521]], "relaxed_in": "r²SCAN+rVV10", "starting_structure": "a calculated one, made by putting other elements into a structure from the Materials Project or the Crystallography Open Database and relaxing it with the learned potential PET-OMat"}, "values": {"magnetic_order": "ferromagnetic", "kind_of_order_is_decided_in_this_method": false, "net_moment_μB_per_formula_unit": 1.0, "magnetisation_T": 0.063, "site_moments_μB": {"Cu": 0.3, "Rh": 0.09, "Cl1": 0.04, "Cl2": 0.03, "Cl3": 0.04}, "spin_polarisation_at_fermi_level_percent": -100, "whole_band_gap_of_the_insulating_spin_eV": 1.8, "list_of_orders": [{"order": "parallel spins", "energy_meV_per_magnetic_atom": 0}, {"order": "spins opposed in none of the Cu–Cu pairs at 3.95 Å, all at 4.43 Å and none at 4.57 Å", "energy_meV_per_magnetic_atom": 2.7}, {"order": "spins opposed in none of the Cu–Cu pairs at 3.95 Å, none at 4.43 Å and all at 4.57 Å", "energy_meV_per_magnetic_atom": 4.9}, {"order": "spins opposed in all of the Cu–Cu pairs at 3.95 Å, all at 4.43 Å and none at 4.57 Å", "energy_meV_per_magnetic_atom": 6.9}]}, "ground_state": {"method": "r²SCAN+rVV10", "program": "dft", "energy_above_hull_meV_per_atom": 45}, "notes_on_the_results": {"notes": ["By their coarse meshes of k-points, the list's energies can be several meV off.", "The polarisation is averaged over about 0.1 eV, and is negative since it favours the minority spin.", "The crystal's relaxation began in space group R-3 with 9 atoms in the primitive cell, and didn't keep that symmetry.", "Started from a learned potential's guess instead, DFT relaxes the crystal into another form, with space group P-1 and 20.36 Å³ per atom, which is 34 meV per atom lower, and which the energy above the hull doesn't count. That form is ferromagnetic, with moments of up to 0.35 μB within atomic spheres.", "The magnetic order is undecided, since the lowest states are too close to rank with confidence. One of them has opposed spins and no net moment, and the values are for another.", "This is the lowest state found from 25 collinear starts. The list's distances and energies, per Cu, are from rougher runs with fewer k-points, on one structure close to the final one. With the two compared states relaxed and with the full k-points, the best other state (spins opposed in all of the pairs at 3.95 Å, none at 4.43 Å and none at 4.57 Å) lies 2.8 meV per Cu higher. The list leaves out further states, from +12.0 up.", "The best other state has relaxed into a structure that differs from the ground state's by a strain of up to 6.6% and shifts of up to 0.34 Å. A start with parallel spins that is relaxed from there reaches no clearly lower form.", "The starting structure's symmetry leaves electrons in a partly filled degenerate level, so strains that split it were tried too, and led to this state.", "It is a half-metal, with its gap in the majority spin."]}}